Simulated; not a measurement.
{"formula": "Ba3Sn2O7", "space_group": "I4/mmm", "property": "effective masses", "method": {"name": "r²SCAN without spin–orbit coupling or phonons, as the bare bands' conductivity masses, averaged over each edge's carriers at 300 K", "program": "The DFT code and BoltzTraP2 26.3.1"}, "notes": ["A carrier's mass is the harmonic mean over directions.", "The distance to the next band is the least at one k-point, among the states within 0.1 eV of the edge.", "Coordinates of k are in the reciprocal axes of the conventional cell.", "The remaining notes are on the crystal's structure and ground state.", "The gap in r²SCAN is typically 20 to 30% too narrow, by our tests."], "caution": "Some of these results are doubtful; see the notes after them.", "values": {"electron_mass_mₑ": 0.39, "electron_masses_by_direction_mₑ": {"in the ab plane": 0.33, "along c": 0.61}, "electron_density_of_states_mass_mₑ": 0.39, "effective_density_of_conduction_states_at_300_K_per_cm3": 6.1e+18, "conduction_bottom_at": "Γ", "distance_to_the_next_conduction_band_eV": 1.79, "hole_mass_mₑ": 3.5, "hole_masses_by_direction_mₑ": {"in the ab plane": 4.4, "along c": 2.5}, "hole_density_of_states_mass_mₑ": 9.9, "effective_density_of_valence_states_at_300_K_per_cm3": 7.8e+20, "valence_top_at": "zone-boundary point k = (0.5, 0.5, 0)", "distance_to_the_next_valence_band_eV": 0.0}, "structure": {"cell": {"a": 4.148, "c": 21.563}, "sites": [["Ba", "2a", 0, 0, 0], ["Ba", "4e", 0, 0, 0.1853], ["Sn", "4e", 0, 0, 0.4038], ["O", "2b", 0, 0, 0.5], ["O", "4e", 0, 0, 0.3083], ["O", "8g", 0, 0.5, 0.0952]], "relaxed_in": "r²SCAN", "starting_structure": "a calculated one from the Open Quantum Materials Database"}, "ground_state": {"method": "r²SCAN", "program": "dft", "energy_above_hull_meV_per_atom": 0, "magnetic_order": "none"}, "notes_on_the_results": {"notes": ["HSE06 puts the valence top near k = (0.42, 0.01, 1), so the holes' masses may differ from these."], "on_the_method": {"known_error": "We have no test on bands as narrow as its holes', whose masses depend strongly on the functional, and whose real carriers often hop as small polarons, while in our tests the electrons' masses of 12 semiconductors were 8% off HSE06's."}}, "run_times": {"this_property": ["r²SCAN single point with band energies, 2 runs (12 atoms, 64 k-points): 8 s (bands at 40 k-points) and 10 s (bands at 74 k-points) on 4 vCPUs (AMD EPYC).", "r²SCAN single point with band energies, 4 runs (12 atoms, 64 k-points): from 10 s (bands at 218 k-points) to 16 s (bands at 320 k-points) on 16 vCPUs, summing to 53 s.", "BoltzTraP2, band interpolation and Boltzmann transport (12 atoms, 8 bands, 539 irreducible k-points): 21 s on 4 vCPUs (AMD EPYC).", "Together these used 17 vCPU-minutes."]}}